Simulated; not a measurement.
{"formula": "VRu2Pt", "space_group": "P4/mmm", "property": "Bader charges", "method": {"name": "r²SCAN, with Bader's analysis of the density", "program": "our DFT code", "known_error": "In our tests on over 100 crystals, our DFT code's and VASP's mean charges of an element differed by 0.01 e in the median, and by about 0.3 e at most, in perchlorates, where our DFT code's match a calculation with all the electrons."}, "notes": ["A Bader charge is not an oxidation state: in a salt it's usually smaller, and in an alloy it also counts how the atoms share the space.", "Our own script averages the atoms' charges, and gives any maximum of the density on a bond between two like atoms of a non-metal or metalloid to those atoms.", "Electrons between the atoms, as in an electride, count as an atom's unless the density has a maximum there.", "The values leave out spin–orbit coupling."], "structure": {"cell": {"a": 3.807, "c": 3.792}, "sites": [["V", "1a", 0, 0, 0], ["Ru", "2e", 0, 0.5, 0.5], ["Pt", "1c", 0.5, 0.5, 0]], "relaxed_in": "r²SCAN", "starting_structure": "a calculated one from the Open Quantum Materials Database"}, "values": {"mean_charges_e": {"V": 1.28, "Ru": -0.17, "Pt": -0.94}, "mean_basin_volumes_Å3": {"V": 9.0, "Ru": 14.5, "Pt": 17.0}}, "ground_state": {"method": "r²SCAN", "program": "our DFT code", "energy_above_hull_meV_per_atom": 18, "magnetic_order": "none"}, "run_times": {"this_property": ["Our DFT code, r²SCAN single point with Bader charges (4 atoms, 3,920 k-points): 25 s on 4 vCPUs (AMD EPYC)."]}}